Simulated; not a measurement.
{"formula": "Ba4Nb2TcO12", "space_group": "R3m", "property": "orbital make-up of the electronic states", "method": {"name": "r²SCAN, with Löwdin's projections of the states", "program": "our DFT code", "known_error": "In our tests on 61 crystals, our DFT code and VASP agreed within 0.05 eV on a centre and 1 point on a share nine times in ten, but another choice of orbitals often changes a share by 10 to 60% of itself, and typically moves a centre by 0.1 eV, or by 0.3 for an early metal's d and 0.7 for a metal's p."}, "notes": ["Our DFT code projects the states on free atoms' orbitals, made orthogonal by Löwdin's method, and our own script averages over energy, so counts and shares are approximate.", "A shell's centre is the mean energy of the middle 80% of its filled states, over all its element's atoms, and its marks are the means around their 10% and 90% points. Its count includes its share of the bonds, so a formally empty shell has one too.", "What a shell has below the lowest energy that is counted, as in the 2s bands of N, O and F, is left out, so its count can be short.", "Energies are from the valence-band top, and states are counted down to −12 eV, or −17 for Ba 5p. A shell may have gaps between its marks, so its centre is a mean and needn't be a level. Weight in a distant band can pull a mark far out, and the centre too.", "The shares of the highest filled and the lowest empty state are means over any states that are degenerate with them. Those within 0.3 eV can differ, since a flatter band nearby can outweigh that state.", "The rest of the states lies in shells that aren't named, such as most elements' outer s, or in no orbital, as between the atoms. Most metals' empty p shells aren't projected on, so their neighbours' counts and shares take in part of that weight.", "The empty d shell of Ba is projected on for the shares, and not for the counts.", "The d shell of Ba is wide enough to take in part of the neighbours' states, so its weight in the filled states can be too high.", "These states are calculated without spin–orbit coupling, which would split Ba 5p.", "The remaining notes are on the crystal's structure and ground state.", "r²SCAN can choose the wrong magnetic order, or give one to a crystal that really has none."], "caution": "The crystal's structure or ground state is in some doubt; see the notes after the results.", "values": {"filled_shells": {"Ba 5p": {"electrons_per_atom": 5.9, "centre_eV": -11.84, "lower_mark_eV": -12.4, "upper_mark_eV": -10.3}, "Nb 4d": {"electrons_per_atom": 2.6, "centre_eV": -4.61, "lower_mark_eV": -6.1, "upper_mark_eV": -3.4}, "Tc 4d": {"electrons_per_atom": 4.4, "centre_eV": -5.73, "lower_mark_eV": -6.7, "upper_mark_eV": -1.6}, "O 2p": {"electrons_per_atom": 5.0, "centre_eV": -3.46, "lower_mark_eV": -5.8, "upper_mark_eV": -2.0}}, "shares_within_0.3_eV_of_the_valence_band_top_percent": {"Tc 4d": 49, "O 2p": 43, "Ba 5d": 3, "Nb 4d": 2, "the rest": 3}, "shares_within_0.3_eV_of_the_conduction_band_bottom_percent": {"Tc 4d": 53, "O 2p": 39, "Ba 5d": 4, "Nb 4d": 2, "the rest": 3}, "shares_of_the_highest_filled_state_percent": {"Tc 4d": 49, "O 2p": 44, "Ba 5d": 4, "Nb 4d": 1, "the rest": 2}, "shares_of_the_lowest_empty_state_percent": {"Tc 4d": 51, "O 2p": 37, "Nb 4d": 5, "Ba 5d": 4, "the rest": 3}, "other_spins_edge_below_the_valence_band_top_eV": 1.57, "other_spins_edge_above_the_conduction_band_bottom_eV": 0.33, "top_and_bottom_have_opposite_spins": false}, "structure": {"cell": {"a": 5.786, "c": 27.95}, "sites": [["Ba", "3a", 0, 0, 0], ["Ba", "3a", 0, 0, 0.1548], ["Ba", "3a", 0, 0, 0.4217], ["Ba", "3a", 0, 0, 0.5803], ["Nb", "3a", 0, 0, 0.2893], ["Nb", "3a", 0, 0, 0.7134], ["Tc", "3a", 0, 0, 0.8683], ["O", "9b", 0.1632, 0.8368, 0.3284], ["O", "9b", 0.1638, 0.8362, 0.7438], ["O", "9b", 0.1672, 0.8328, 0.9137], ["O", "9b", 0.1761, 0.8239, 0.5039]], "relaxed_in": "r²SCAN", "starting_structure": "a calculated one from the Open Quantum Materials Database"}, "ground_state": {"method": "r²SCAN", "program": "our DFT code", "energy_above_hull_meV_per_atom": 7, "magnetic_order": "ferromagnetic", "kind_of_order_is_decided_in_this_method": false}, "notes_on_the_results": {"notes": ["The highest energy at which Ba 5p holds most of the states is −11.30 eV, and the next band begins 4.45 eV above that.", "The remaining notes are on the crystal's structure and ground state.", "The magnetic order is undecided, since the lowest states are too close to rank with confidence.", "Without a U, the gap in r²SCAN of a compound with moments on an open d shell can be several times too narrow."]}, "run_times": {"this_property": ["Our DFT code, r²SCAN single point with density of states, 2 runs (19 atoms, 6×6×6 k-mesh, 11×11×11 k-mesh for the density of states, spin-polarised): 3.5 to 5.0 min each on 16 vCPUs (Intel Xeon).", "Of these, the runs added for the analysis of the shells (methods run: r²SCAN) used 55 vCPU-minutes.", "Of these, the runs added for the analysis of the band edges (methods run: r²SCAN) used 79 vCPU-minutes.", "A calculation may also rest on runs that weren't added for it."]}}